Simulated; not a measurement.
{"formula": "CaYAg6", "space_group": "C2/m", "property": "orbital make-up of the electronic states", "method": {"name": "r²SCAN, with Löwdin's projections of the states", "program": "our DFT code", "known_error": "In our tests on 61 crystals, our DFT code and VASP agreed within 0.05 eV on a centre and 1 point on a share nine times in ten, but another choice of orbitals often changes a share by 10 to 60% of itself, and typically moves a centre by 0.1 eV, or by 0.3 for an early metal's d and 0.7 for a metal's p."}, "notes": ["Our DFT code projects the states on free atoms' orbitals, made orthogonal by Löwdin's method, and our own script averages over energy, so counts and shares are approximate.", "A shell's centre is the mean energy of the middle 80% of its filled states, over all its element's atoms, and its marks are the means around their 10% and 90% points. Its count includes its share of the bonds, so a formally empty shell has one too.", "Energies are from the Fermi level, and states are counted down to −12 eV, or −17 for Y 4d. A shell may have gaps between its marks, so its centre is a mean and needn't be a level. Weight in a distant band can pull a mark far out, and the centre too.", "Densities of states are of both spins, and are converged to about 5%, except beside narrow peaks and in dips. Those at the Fermi level are averaged over about 0.1 eV, so beside a steep edge they take in its tail.", "The empty d shell of Ca is projected on for the shares, and not for the counts.", "The d shells of Ca and Y are wide enough to take in part of the neighbours' states, so their weight in the filled states and at the Fermi level can be too high."], "caution": "Some of these results are doubtful; see the notes after them.", "values": {"filled_shells": {"Y 4d": {"electrons_per_atom": 2.3, "centre_eV": -2.35, "lower_mark_eV": -5.8, "upper_mark_eV": -0.2}, "Ag 4d": {"electrons_per_atom": 9.8, "centre_eV": -5.01, "lower_mark_eV": -5.9, "upper_mark_eV": -4.1}}, "states_at_the_fermi_level_per_eV_per_atom": 0.44, "mean_states_per_eV_per_atom_in_ranges_from_the_fermi_level": {"−1.5 to 0 eV": 0.35, "−0.3 to 0 eV": 0.43, "0 to 0.3 eV": 0.46, "0 to 1.5 eV": 0.44}, "shares_at_the_fermi_level_percent": {"Y 4d": 29, "Ca 3d": 14, "Ag 4d": 6, "the rest": 51}, "states_at_the_fermi_level_per_eV_per_atom_of_its_element": {"Ca 3d": 0.48, "Y 4d": 1.01, "Ag 4d": 0.037}}, "structure": {"cell": {"a": 9.396, "b": 4.407, "c": 8.863, "beta": 118.2}, "sites": [["Ca", "2a", 0, 0, 0], ["Y", "2c", 0, 0, 0.5], ["Ag", "4i", 0.2479, 0, 0.8738], ["Ag", "4i", 0.2507, 0, 0.3758], ["Ag", "4i", 0.4994, 0, 0.2522]], "relaxed_in": "r²SCAN", "starting_structure": "a calculated one from the Alexandria database"}, "ground_state": {"method": "r²SCAN", "program": "our DFT code", "energy_above_hull_meV_per_atom": 62, "magnetic_order": "none"}, "notes_on_the_results": {"notes": ["Within 1.5 eV of the Fermi level the density of states, per eV and atom and averaged over about 0.1 eV, is highest (0.55) at +1.35 eV. Within 1.5 eV of the Fermi level it is lowest (0.25) at the lower end of that range.", "The rest of the states lies in shells that aren't named, such as most elements' outer s, or in no orbital, as between the atoms. At the Fermi level it is so large that the named shells are a poor description. Most metals' empty p shells aren't projected on, so their neighbours' counts and shares take in part of that weight."]}, "run_times": {"this_property": ["Our DFT code, r²SCAN single point with density of states, 2 runs (8 atoms, 9×9×9 k-mesh, 17×17×17 k-mesh for the density of states): 68 to 71 s each on 16 vCPUs (AMD EPYC).", "Of these, the runs added for the analysis of the shells (methods run: r²SCAN) used 19 vCPU-minutes.", "Of these, the runs added for the analysis of the Fermi level (methods run: r²SCAN) used 18 vCPU-minutes.", "A calculation may also rest on runs that weren't added for it."]}}